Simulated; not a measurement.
{"formula": "NiU3O10", "space_group": "P-1", "property": "magnetic ordering temperature, exchange couplings and magnons", "method": {"name": "r²SCAN+U (U = 2.4 eV on Ni and 1 eV on uranium) fit to collinear orders' energies, with a classical Monte Carlo", "program": "The DFT code and UppASD 6.0.2", "known_error": "On oxides and fluorides with a U it was mostly too low, and came within a quarter of the measured ordering temperature for 7 of 9 in our first test but only 1 of 11 in a second, where it gave 0.1 to 2 times the measured one, and it was far too high for a ferromagnetic iodide."}, "notes": ["The couplings are from the energies of collinear orders, with the relaxed crystal held. 14 runs were made, in cells of up to 28 atoms. The k-meshes have 24 to 36 points.", "They are fitted to E = −Σ J e·e over pairs of unit vectors, so a positive J favours parallel spins. There are 7 couplings, out to 9.0 Å, which take in those of longer bonds. The fit has no separate term for one bond within that reach. They have as many terms as there are energies, so nothing tests the fit.", "The magnons are from linear spin-wave theory without anisotropy.", "The Curie–Weiss temperature is much rougher than an ordering temperature, and can have the wrong sign where couplings compete.", "A coupling's neighbours are the number of such pairs that an atom of its first site has, on average.", "With the same couplings, quantum spins S would have mean-field and Curie–Weiss temperatures (S + 1)/S times as large as these classical ones.", "With a U the couplings and magnons may still be too strong. Classical spins order too low, which can hide that in the temperature.", "The values leave out spin–orbit coupling.", "The remaining notes are on the crystal's structure and ground state.", "In our tests on oxides of divalent Mn or Ni, the gap in r²SCAN with a U was mostly too narrow, by up to 1.8 eV.", "With spin–orbit coupling a gap in r²SCAN+U is usually too narrow, so it needn't be nearer the real one than the gap without.", "r²SCAN+U can choose the wrong magnetic order, or give one to a crystal that really has none."], "structure": {"cell": {"a": 5.497, "b": 5.554, "c": 7.569, "alpha": 70.76, "beta": 70.64, "gamma": 73.11}, "sites": [["Ni", "1a", 0, 0, 0], ["U", "1b", 0, 0, 0.5], ["U", "2i", 0.4717, 0.5526, 0.2265], ["O", "2i", 0.0881, 0.9196, 0.2524], ["O", "2i", 0.2265, 0.3334, 0.3513], ["O", "2i", 0.2869, 0.2356, 0.8715], ["O", "2i", 0.3088, 0.69, 0.9628], ["O", "2i", 0.3212, 0.7153, 0.531]], "relaxed_in": "r²SCAN+U (U = 2.4 eV on Ni and 1 eV on uranium)", "starting_structure": "a calculated one from the Open Quantum Materials Database"}, "values": {"neel_temperature_K": 11, "mean_field_temperature_K": 18, "curie_weiss_temperature_K": 9.5, "model_keeps_the_order": true, "magnon_bandwidth_meV": 8.4, "fastest_magnon_speed_km_per_s": 2.2, "slowest_magnon_speed_km_per_s": 0.29, "mean_spins_with_what_they_induce_μB": {"Ni": 2.0}, "chief_couplings": [{"pair": "Ni–Ni", "distance_Å": 5.5, "neighbours": 2, "spins": "opposed", "J_meV": 0.04}, {"pair": "Ni–Ni", "distance_Å": 5.55, "neighbours": 2, "spins": "parallel", "J_meV": 0.19}, {"pair": "Ni–Ni", "distance_Å": 6.58, "neighbours": 2, "spins": "opposed", "J_meV": -0.63}, {"pair": "Ni–Ni", "distance_Å": 7.57, "neighbours": 2, "spins": "parallel", "J_meV": 1.61}, {"pair": "Ni–Ni", "distance_Å": 7.74, "neighbours": 2, "spins": "opposed", "J_meV": 0.0}, {"pair": "Ni–Ni", "distance_Å": 7.77, "neighbours": 2, "spins": "parallel", "J_meV": 0.0}, {"pair": "Ni–Ni", "distance_Å": 8.99, "neighbours": 2, "spins": "opposed", "J_meV": 0.01}]}, "ground_state": {"method": "r²SCAN+U", "program": "dft", "energy_above_hull_meV_per_atom": 0, "magnetic_order": "antiferromagnetic"}, "notes_on_the_results": {"notes": ["All of one atom's couplings add up to: Ni +4.76 meV. In such a sum each counts as positive where it favours this order. In the model, parallel spins lie 1.2 meV per spin above this order, with the structure held.", "In the model this order is stable against every small turn, so no spiral, canting or other order lies lower."]}, "run_times": {"this_property": ["r²SCAN+U single point, 14 runs (28 atoms, spin-polarised): from 30 s (24 k-points) to 3.1 min (32 k-points) on 16 vCPUs, summing to 14 min.", "UppASD, classical Heisenberg Monte Carlo temperature scan with the model's ground state and spin waves (2 spins and 14 couplings per cell, supercells of some thousands of spins): 19 s on 16 vCPUs (AMD EPYC).", "Together these used 3.8 vCPU-hours."]}}